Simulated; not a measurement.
{"formula": "K3CaIrO6", "space_group": "R-3c", "property": "electric field gradients and quadrupole couplings", "method": {"name": "r²SCAN", "program": "dft", "known_error": "These runs use the DFT code's usual PAW data, as the ground state did."}, "notes": ["The gradients are for atoms at rest. Vzz is the tensor's principal value of largest size. A coupling is the size of eQVzz/h, for the isotope's tabulated quadrupole moment Q (Stone, IAEA, INDC(NDS)-0833, 2021).", "Spin–orbit coupling is left out, which can move the gradients at and beside Ir. In our tests it moved some heavy elements' by next to nothing, and Bi's in Bi₂Se₃ by over half.", "The gradients are those of the magnetic state, whose order, uneven filling of the orbitals or slight distortion can give a site a gradient or an asymmetry that the structure's symmetry forbids. Where it makes a site's atoms differ, the largest is given. An NQR line leaves out the hyperfine field of that order, which would split it.", "The gradient at Ir depends on how its open d shell is filled, which spin–orbit coupling, left out here, can change. In our tests on four salts of Fe with nearly degenerate d orbitals, the splittings were mostly 1.6 to 3 times too large.", "The remaining notes are on the crystal's structure and ground state.", "Without a U, r²SCAN can turn an insulating oxide or halide with moments into a metal.", "The magnetic orders were compared without spin–orbit coupling, which is strong on Ir, and can change which is lowest.", "r²SCAN can give a metal moments that are too large, or that the real one lacks, and can choose the wrong order."], "caution": "Some of these results are doubtful; see the notes after them.", "structure": {"cell": {"a": 10.276, "c": 11.603}, "sites": [["K", "18e", 0.3595, 0, 0.25], ["Ca", "6a", 0, 0, 0.25], ["Ir", "6b", 0, 0, 0], ["O", "36f", 0.0159, 0.1559, 0.4008]], "relaxed_in": "r²SCAN", "starting_structure": "a guess, made by putting other elements into another crystal's structure, and relaxing or resizing it with learned potentials"}, "values": {"sites": {"K": {"Vzz_1e21_V_per_m2": -1.94, "asymmetry": 0.96, "isotope": "39K", "quadrupole_coupling_size_MHz": 2.82, "highest_NQR_line_MHz": 1.61}, "Ca": {"Vzz_1e21_V_per_m2": -5.35, "asymmetry": 0.0, "isotope": "43Ca", "quadrupole_coupling_size_MHz": 5.28, "highest_NQR_line_MHz": 1.13}, "Ir": {"Vzz_1e21_V_per_m2": 4.4, "asymmetry": 0.0, "Vzz_axis": "along c", "isotope": "191Ir", "quadrupole_coupling_size_MHz": 86.7, "highest_NQR_line_MHz": 43.4}, "O": {"Vzz_1e21_V_per_m2": 6.49, "asymmetry": 0.2, "isotope": "17O", "quadrupole_coupling_size_MHz": 4.01, "highest_NQR_line_MHz": 1.2}}}, "ground_state": {"method": "r²SCAN", "program": "dft", "energy_above_hull_meV_per_atom": 26, "magnetic_order": "ferromagnetic"}, "notes_on_the_results": {"notes": ["By Löwdin's projections in the DFT code, Ir's d orbitals hold 6.48 electrons, and dxy + dx²−y² − (dxz + dyz)/2 − dz² is +0.11, with z along the axis of Vzz. These counts move charge from anions to cations, so they compare only between sites with like neighbours, and to about 0.03 electron. A positive imbalance makes Vzz more positive, but uneven p orbitals, which aren't counted, often outweigh it.", "The gradient at Ir is less sure than the known error says.", "At K, Ca and O, a coarser mesh of k-points may change the gradient by up to a quarter, or by 0.04 × 10²¹ V/m² where it is small.", "Where the asymmetry is near 1, Vzz's sign and axis say little.", "The remaining notes are on the crystal's structure and ground state.", "The Ir ions lie on a symmetry axis and, by a rough count from the net moment, may have their d level partly filled. Uniform strains that split it led to no clearly lower state, but no run started from a Jahn–Teller distortion that alternates from ion to ion. So r²SCAN could have missed a gap that needs such a distortion, or an order of the orbitals or charges."]}, "run_times": {"this_property": ["r²SCAN single point with electric field gradients (22 atoms, 9×9×9 k-mesh, spin-polarised): 2.0 min on 16 vCPUs (Intel Xeon).", "r²SCAN single point with electric field gradients on a coarser k-mesh as a check (22 atoms, 250 k-points, spin-polarised): 3.9 min on 4 vCPUs (Intel Xeon).", "r²SCAN single point (22 atoms, 8×8×8 k-mesh, spin-polarised): 94 s on 16 vCPUs (Intel Xeon).", "Together these used 73 vCPU-minutes."]}}